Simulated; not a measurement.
{"material": "an amorphous solid of 55.4% SiO₂, 44.6% CaO by moles", "nominal_atomic_percent": {"Ca": 17.46, "O": 60.85, "Si": 21.69}, "how_its_cells_were_made": "The learned potential PET-MAD-S 1.6 cooled 6 melts of about 101 atoms (starting temperature 3500 to 4000 K) at 78 to 87 K/ps, with its pressure corrected to DFT's, to 45% of their starting temperature, and then to 300 K in a few ps. VASP, in r²SCAN+rVV10 without spin, then relaxed each glass's atoms and volume at 0 K. Springs kept the hot anions from pairing. So fast a quench leaves more disorder than a real glass has, and the composition may really crystallise or unmix.", "cell": "Number 2 of 6. One cell's values scatter about the glass's.", "atoms_in_the_cell": {"Ca": 17, "O": 61, "Si": 22}, "structure": {"method": "A learned potential's quench, last relaxed in r²SCAN+rVV10 by our DFT code.", "cubic_cell_side_angstrom": 10.99, "positions_angstrom": {"Ca": [[4.12, 9.3, 0.71], [9.41, 5.7, 2.73], [1.57, 8.05, 7.05], [3.59, 5.03, 9.71], [0.08, 2.71, 10.4], [1.27, 2.69, 4.2], [1.27, 7.37, 2.68], [4.0, 8.49, 4.87], [5.23, 9.96, 7.99], [7.85, 1.18, 2.44], [0.16, 10.49, 1.11], [7.38, 3.82, 10.99], [5.1, 1.5, 5.12], [7.75, 6.77, 6.05], [4.28, 2.12, 0.35], [9.54, 8.62, 8.99], [8.25, 2.98, 5.16]], "O": [[3.12, 1.33, 9.44], [4.83, 1.05, 7.39], [6.64, 1.73, 0.48], [9.01, 9.87, 2.65], [7.27, 10.35, 0.92], [0.77, 3.28, 1.98], [0.35, 5.02, 4.14], [7.89, 0.31, 9.45], [9.64, 6.95, 7.38], [0.75, 0.54, 10.26], [5.93, 8.06, 10.89], [4.94, 3.08, 9.32], [1.88, 4.1, 10.86], [4.67, 4.35, 0.77], [3.63, 9.68, 3.0], [0.71, 8.15, 9.16], [3.28, 1.35, 3.84], [0.28, 5.86, 1.36], [3.64, 5.53, 7.24], [5.11, 3.6, 5.9], [7.64, 5.18, 4.42], [0.83, 5.77, 6.66], [6.76, 2.99, 3.33], [1.53, 8.67, 0.83], [7.59, 7.82, 1.83], [0.59, 0.96, 5.74], [9.91, 2.45, 3.71], [5.36, 10.78, 10.17], [7.39, 0.66, 4.64], [7.31, 8.16, 8.57], [1.95, 9.6, 5.46], [10.05, 7.66, 3.67], [3.06, 3.04, 7.48], [2.65, 5.33, 2.17], [9.46, 9.02, 0.21], [2.74, 9.68, 9.79], [1.54, 0.0, 7.88], [7.01, 5.4, 1.94], [5.39, 6.45, 8.71], [1.22, 10.94, 3.28], [3.8, 8.19, 7.35], [7.5, 10.55, 7.04], [9.18, 3.82, 1.5], [8.5, 2.05, 7.29], [10.97, 2.31, 7.93], [2.98, 7.1, 10.28], [7.98, 8.96, 4.94], [8.9, 3.03, 9.55], [9.35, 4.34, 6.77], [4.95, 4.91, 3.43], [10.34, 9.97, 4.91], [2.53, 4.28, 5.27], [2.2, 6.93, 4.81], [9.93, 10.91, 7.78], [9.98, 1.4, 1.3], [2.99, 0.49, 1.29], [5.54, 10.0, 5.52], [7.16, 6.13, 10.61], [10.59, 4.64, 8.74], [4.92, 6.82, 1.71], [5.59, 6.93, 6.0]], "Si": [[0.86, 10.55, 4.84], [4.12, 2.11, 8.35], [1.37, 4.71, 1.27], [4.28, 5.31, 1.99], [2.9, 0.13, 2.85], [3.72, 4.1, 6.41], [4.65, 6.82, 7.27], [6.56, 4.59, 3.36], [10.39, 5.54, 7.42], [6.76, 0.34, 10.66], [0.26, 0.83, 7.35], [10.16, 2.75, 2.15], [2.04, 0.12, 9.45], [6.49, 6.81, 1.08], [6.5, 7.26, 9.59], [8.4, 0.56, 7.93], [1.87, 8.24, 10.28], [1.46, 5.55, 5.14], [8.33, 9.17, 1.29], [7.1, 10.3, 5.45], [9.37, 9.04, 4.03], [9.56, 3.28, 8.11]]}}, "density": {"method": "The volume that VASP's r²SCAN+rVV10 gave after the learned potential's quench.", "known_error": "It was 4% from the measured density (root mean square) in 45 oxide glasses and dense films.", "g_per_cm3": 2.85}, "thermal_conductivity": {"method": "Calculated by the harmonic theory of Allen and Feldman, in r²SCAN+rVV10 without spin, by our plane-wave PAW DFT code. That relaxed the cell's atoms again at its volume, to 0.003 eV/Å, and found its force constants by perturbation theory, at 500 eV and Γ. They were interpolated to 4×4×4 wavevectors, with the long-ranged forces of the Born charges. A mode's diffusivity sums its couplings to the others by the heat flux, and we gave that sum's delta function a Gaussian's standard deviation of 1.3 meV, which is four spacings of the lower half of the modes. The modes have Bose–Einstein statistics, and the structure is frozen at every temperature. Anharmonicity, the long free paths of sound waves, any electrons' heat and a film's interfaces are left out.", "known_error": "It usually reads low, and it failed its check on films. For about 55 bulk oxide glasses at room temperature, it gave a median 0.8 of the measured value, and 0.65 to 1.1 for eight in ten. About a quarter of those were measured as diffusivities, which we multiplied by our own heat capacities. For 19 oxide and nitride films the median was 0.8 too, but that range was 0.5 to 1.6, and it predicted the changes between one laboratory's films no better than assuming none. In–Zn and In–Ga–Zn oxides read 0.45 to 0.75, and no oxide of Hf or Zr could be checked. Other temperatures are nearly unchecked, and the cold values can be much lower still, as Si₃N₄'s was at 100 K.", "at_300_k_w_per_m_k": 0.866, "along_x_y_and_z_at_300_k_w_per_m_k": [0.82, 0.913, 0.865], "by_temperature_w_per_m_k": {"100 K": 0.484, "150 K": 0.648, "200 K": 0.749, "250 K": 0.817, "300 K": 0.866, "400 K": 0.931, "500 K": 0.971, "600 K": 0.997}}, "dielectric_response": {"method": "Perturbation theory in r²SCAN+rVV10 by our DFT code, on a shifted 2×2×2 mesh, with the ions' part from the harmonic modes at Γ. One soft mode can dominate that part in a cell.", "known_error": "These weren't themselves checked against measurements. In 356 oxide cells both constants were a median 2% above those of a method in VASP, whose static constant erred by about 25% against measured oxides. That one was 1.6 to 1.8 times too high for five of nine films with much La or Zr, and only 0.4 to 0.6 of the four highest measured constants, those of Nb₂O₅, SrTa₂O₆, LaLuO₃ and a bismuth borate.", "electronic_dielectric_constant": 2.68, "static_dielectric_constant": 8.81, "mean_born_charges_e": {"Ca": 2.37, "O": -1.77, "Si": 3.07}}, "run_times": ["r²SCAN+rVV10 relaxation, perturbation theory with a field and Allen–Feldman sums in our DFT code (100 atoms): 444 s on 16 vCPUs (AMD EPYC)."]}